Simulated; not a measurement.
{"formula": "NaMgHSe", "space_group": "R-3m", "property": "band gap", "method": {"name": "HSE06, without phonons or spin–orbit coupling, but for the values that name the coupling", "program": "dft", "known_error": "In our tests on crystals other than halides to which it gave 4 to 6 eV, HSE06 missed 14 measured band gaps by 0.4 eV on average, nearly always too narrow, and 28 edges of absorption by as much, either way."}, "notes": ["Coordinates of k are in the reciprocal axes of the conventional cell."], "structure": {"cell": {"a": 4.079, "c": 34.408}, "sites": [["Na", "3a", 0, 0, 0], ["Na", "3b", 0, 0, 0.5], ["Mg", "6c", 0, 0, 0.2477], ["H", "6c", 0, 0, 0.195], ["Se", "6c", 0, 0, 0.3892]], "relaxed_in": "r²SCAN", "starting_structure": "a calculated one from the Alexandria database"}, "values": {"band_gap_eV": 4.04, "gap_type": "indirect", "valence_top_at": "Γ", "conduction_bottom_at": "zone-boundary point k = (0.5, 0, 0.5)", "least_direct_gap_eV": 4.23, "least_direct_gap_at": "Γ", "band_gap_with_spin_orbit_eV": 4.0}, "ground_state": {"method": "r²SCAN", "program": "dft", "energy_above_hull_meV_per_atom": 29, "band_gap_eV": 3.6, "magnetic_order": "none"}, "notes_on_the_results": {"notes": ["The gap with spin–orbit coupling is HSE06's, less the 0.04 eV that the coupling takes from the gap in r²SCAN on this structure."]}, "run_times": {"this_property": ["HSE06 single point with band energies (8 atoms, 49 k-points, bands at 3 k-points): 5 s on 16 vCPUs (AMD EPYC).", "r²SCAN+SOC single point with band energies (8 atoms, 64 k-points, with a search for the band edges over many further k-points): 6 s on 16 vCPUs (AMD EPYC).", "Together these used 2.9 vCPU-minutes.", "Of these, the runs added for a study of the band edges with spin–orbit coupling (methods run: r²SCAN+SOC) used 96 vCPU-seconds.", "A calculation may also rest on runs that weren't added for it."]}}